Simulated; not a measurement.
{"formula": "Eu2TlIn3", "space_group": "P3m1", "property": "magnetic ground state among collinear orders", "method": {"name": "r²SCAN", "program": "dft", "known_error": "On compounds whose moments are Eu's in our tests, it told rightly whether a magnet has a net moment or is an antiferromagnet in 40 of 65, gave a net moment to 25 of the 51 antiferromagnets, and gave moments to all 6 that have no magnetic order. Its competing phases and elements may have used any of our builds. Put on one zero, their energies agreed within 0.13 meV per atom in nine of ten, but about one magnetic run in fifty ended in another state."}, "notes": ["The moments are spins alone, and a site's is that within a sphere whose radius is about 0.4 of its atom's shortest bond.", "A label such as Eu1 counts that element's sites, in the structure's order.", "The values with spin–orbit coupling rest on a further run, with no atom moved and the spins started along c. All the others leave it out.", "The polarisation is averaged over about 0.1 eV.", "Eu's filled 4f levels lie too high, and can add states of one spin at the Fermi level, so the polarisation may be far too large.", "r²SCAN puts Eu's filled 4f levels too high, which narrows the gap of a compound of divalent Eu or closes it, and its volume can be 5% too small.", "r²SCAN can choose the wrong magnetic order in a metal."], "caution": "Some of these results are doubtful; see the notes after them.", "structure": {"cell": {"a": 5.006, "c": 7.898}, "sites": [["Eu", "1a", 0, 0, 0], ["Eu", "1a", 0, 0, 0.4998], ["Tl", "1b", "1/3", "2/3", 0.1985], ["In", "1b", "1/3", "2/3", 0.789], ["In", "1c", "2/3", "1/3", 0.2975], ["In", "1c", "2/3", "1/3", 0.703]], "relaxed_in": "r²SCAN", "starting_structure": "a calculated one from the Open Quantum Materials Database"}, "values": {"magnetic_order": "ferromagnetic", "kind_of_order_is_decided_in_this_method": false, "net_moment_μB_per_formula_unit": 14.07, "magnetisation_T": 0.96, "site_moments_μB": {"Eu1": 6.9, "Eu2": 6.91}, "spin_polarisation_at_fermi_level_percent": 54, "with_spin_orbit": {"sizes_of_spin_moments_μB": {"Eu": 6.86}, "net_spin_moment_μB_per_formula_unit": 13.99}, "without_it_on_the_same_k_points": {"sizes_of_spin_moments_μB": {"Eu": 6.9}, "net_spin_moment_μB_per_formula_unit": 14.06}, "list_of_orders": [{"order": "parallel spins", "energy_meV_per_magnetic_atom": 0}, {"order": "spins opposed in none of the Eu1–Eu2 pairs at 3.95 Å and 2/3 of the Eu1–Eu1 pairs at 5.01 Å", "energy_meV_per_magnetic_atom": 0.2}, {"order": "spins opposed in half of the Eu1–Eu2 pairs at 3.95 Å and none of the Eu1–Eu1 pairs at 5.01 Å", "energy_meV_per_magnetic_atom": 1.1}, {"order": "spins opposed in all of the Eu1–Eu2 pairs at 3.95 Å and 2/3 of the Eu1–Eu1 pairs at 5.01 Å", "energy_meV_per_magnetic_atom": 12.3}]}, "ground_state": {"method": "r²SCAN", "program": "dft", "energy_above_hull_meV_per_atom": 4}, "notes_on_the_results": {"notes": ["By their coarse meshes of k-points, the list's energies can be several meV off.", "The magnetic order is undecided, since the lowest states are too close to rank with confidence. One of them has opposed spins and no net moment, and the values are for another.", "This is the lowest state found from nine collinear starts. The list's distances and energies, per Eu, are from rougher runs with fewer k-points, on the structure relaxed from parallel spins. With the full k-points, and relaxed only where that promised a gain, the best other state lies 2.0 meV per Eu higher. The list leaves out further states, from +7.3 up.", "Spin–orbit coupling takes the ground state's density of states at the Fermi level from 0.16 to 0.25 per eV per atom."]}}